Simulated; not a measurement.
{"formula": "Mg2NiSn2", "space_group": "C2/m", "property": "plasma frequency and Fermi velocity", "method": {"name": "r²SCAN", "program": "The DFT code and BoltzTraP2 26.3.1", "known_error": "In our tests on 28 metals, its plasma frequencies missed the measured ones by 13% in the median and were mostly too high, most of all in the magnets Fe and FeSn, at 1.7 and 2.6 times the measured."}, "notes": ["BoltzTraP2 interpolated the bands from 2008 irreducible k-points. The sums over the Fermi surface are at 300 K, without spin–orbit coupling. The plasma frequency is Drude's, unscreened. All electrons are taken to have one mean free path λ, which isn't calculated. Correlations that make electrons heavier are left out.", "The remaining notes are on the crystal's structure and ground state.", "r²SCAN puts grey tin, the reference for Sn, about 0.1 eV per atom too far below white tin, the metal (against the real difference in Mehl et al., arXiv:2010.07168). So a metal's formation energy can be about 0.1 eV too high for each Sn atom, as our fit to measured intermetallics also finds, with a wide scatter. That changes its energy above the hull only where elemental Sn is a competing phase."], "structure": {"cell": {"a": 9.829, "b": 4.209, "c": 10.855, "beta": 112.66}, "sites": [["Mg", "4i", -0.0195, 0, 0.3168], ["Mg", "4i", 0.1868, 0, 0.1441], ["Ni", "4i", 0.2977, 0, 0.6738], ["Sn", "4i", 0.3354, 0, 0.447], ["Sn", "4i", 0.4647, 0, 0.116]], "relaxed_in": "r²SCAN", "starting_structure": "a guess, made by putting other elements into a known structure and scaling its cell"}, "values": {"plasma_frequency_eV": 4.72, "rms_fermi_velocity_1e5_m_per_s": 6.89, "resistivity_times_mean_free_path_1e-16_ohm_m2": 16.4, "lowest_plasma_frequency_eV": 3.5, "highest_plasma_frequency_eV": 5.42, "resistivity_times_mean_free_path_along_best_axis_1e-16_ohm_m2": 13.0, "resistivity_times_mean_free_path_along_worst_axis_1e-16_ohm_m2": 26.6}, "ground_state": {"method": "r²SCAN", "program": "dft", "energy_above_hull_meV_per_atom": 81, "magnetic_order": "none"}, "notes_on_the_results": {"notes": ["The plasma frequency is 5.42 eV along b, 5.02 at 9° from [101] and 3.50 at 15° from [10−1], with a root mean square of 4.72. On their own k-mesh, these sums have 0.37 states per eV and atom at the Fermi level.", "The resistivity times λ is 13.0 × 10⁻¹⁶ Ω m² along b, 14.6 at 9° from [101] and 26.6 at 15° from [10−1], with a harmonic mean of 16.4."]}, "run_times": {"this_property": ["r²SCAN single point with band energies, 8 runs (10 atoms, 240 k-points): from 9 s (bands at 112 k-points) to 30 s (bands at 1,004 k-points) on 16 vCPUs (AMD EPYC), summing to 2.8 min.", "BoltzTraP2, band interpolation and Boltzmann transport, 4 runs (10 atoms, 6 bands): from 7 s (112 irreducible k-points) to 29 s (2,008 irreducible k-points) on 4 vCPUs (AMD EPYC), summing to 57 s.", "Together these used 48 vCPU-minutes."]}}